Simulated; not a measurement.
{"formula": "Rh3IrZn4", "space_group": "P4/mmm", "property": "Mössbauer parameters", "of": {"nucleus": "193Ir"}, "method": {"name": "r²SCAN", "program": "dft", "known_error": "These runs use's own PAW data, which differ from the ground state's."}, "notes": ["Spin–orbit coupling is left out, which can move the gradients at and beside Ir. In our tests it moved some heavy elements' by next to nothing, and Bi's in Bi₂Se₃ by over half."], "structure": {"cell": {"a": 2.988, "c": 11.969}, "sites": [["Rh", "1a", 0, 0, 0], ["Rh", "2g", 0, 0, 0.2493], ["Ir", "1b", 0, 0, 0.5], ["Zn", "2h", 0.5, 0.5, 0.1245], ["Zn", "2h", 0.5, 0.5, 0.3734]], "relaxed_in": "r²SCAN", "starting_structure": "a calculated one from the Alexandria database"}, "values": {"sites": {"Ir": {"isomer_shift_mm_per_s": -1.09, "quadrupole_splitting_mm_per_s": -0.01, "Vzz_1e21_V_per_m2": -0.093, "asymmetry": 0, "Vzz_axis": "along c"}}}, "ground_state": {"method": "r²SCAN", "program": "dft", "energy_above_hull_meV_per_atom": 24, "magnetic_order": "none"}, "notes_on_the_results": {"notes": ["The parameters are for atoms at rest. Velocities are for the γ ray of 73 keV. The splitting has the sign of eQVzz, for the ground level's tabulated quadrupole moment Q of +751 mb (Stone, IAEA, INDC(NDS)-0833, 2021).", "By Löwdin's projections in the DFT code, Ir's d orbitals hold 8.44 electrons, and dxy + dx²−y² − (dxz + dyz)/2 − dz² is −0.04, with z along the axis of Vzz. These counts move charge from anions to cations, so they compare only between sites with like neighbours, and to about 0.03 electron. A positive imbalance makes Vzz more positive, but uneven p orbitals, which aren't counted, often outweigh it.", "The isomer shift is against Ir metal, from the density at the nucleus by a straight line that is fitted to the measured shifts of 7 sites. So few sites make the known error itself unsure, and five of them are complex ions, which we calculated in salts of our own choice."]}, "run_times": {"this_property": ["r²SCAN single point with electric field gradients (8 atoms, 3,610 k-points): 80 s on 4 vCPUs (Intel Xeon).", "r²SCAN single point with electric field gradients on a coarser k-mesh as a check (8 atoms, 1,734 k-points): 23 s on 4 vCPUs (Intel Xeon).", "r²SCAN single point (8 atoms, 864 k-points): 27 s on 4 vCPUs (AMD EPYC).", "Together these used 8.7 vCPU-minutes."]}}